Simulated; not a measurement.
{"formula": "Ba3Cu2O5", "space_group": "Immm", "property": "refractive index and optical absorption", "method": {"name": "r²SCAN by independent particles, moved to HSE06's gap, without excitons, local fields, phonons or spin–orbit coupling", "program": "dft", "known_error": "We have no test on magnets, and in our tests on 54 other crystals with direct gaps over 1.2 eV, it missed the refractive index measured below the gap by 3% on average."}, "notes": ["The onsets share the error of HSE06's gap. In our tests on nine magnetic oxides of copper, HSE06's gap was always wider than the measured one, by 1.4 eV on average.", "The remaining notes are on the crystal's structure and ground state.", "r²SCAN can choose the wrong magnetic order, or give one to a crystal that really has none."], "caution": "Some of these results are doubtful; see the notes after them.", "structure": {"cell": {"a": 3.806, "b": 4.063, "c": 21.002}, "sites": [["Ba", "2a", 0, 0, 0], ["Ba", "4i", 0, 0, 0.1845], ["Cu", "4i", 0, 0, 0.4065], ["O", "2c", 0.5, 0.5, 0], ["O", "4i", 0, 0, 0.3147], ["O", "4j", 0.5, 0, 0.095]], "relaxed_in": "r²SCAN", "starting_structure": "a calculated one, made by putting other elements into a structure from the Materials Project or the Crystallography Open Database and relaxing it with the learned potential PET-OMat"}, "values": {"refractive_index_at_long_wavelengths": 2.35, "electronic_permittivity": 5.54, "refractive_index_at_589_nm": 2.72, "refractive_index_at_589_nm_by_polarisation": {"along a": 2.01, "along b": 3.5, "along c": 2.44}, "birefringence_at_long_wavelengths": 0.814, "birefringence_at_589_nm": 1.493, "abbe_number": null, "onset_of_direct_absorption_at_1_per_μm_eV": 2.78, "onset_above_band_gap_eV": 0.5, "onset_of_direct_absorption_at_10_per_μm_eV": 2.78, "direct_absorption_at_589_nm_per_μm": 0, "efficiency_of_an_ideal_solar_cell_0.5_μm_thick_by_direct_absorption_percent": 5.9}, "ground_state": {"method": "r²SCAN", "program": "dft", "energy_above_hull_meV_per_atom": 26, "magnetic_order": "antiferromagnetic"}, "notes_on_the_results": {"notes": ["Every transition is moved up by 1.70 eV, which makes the least direct gap 2.78 eV, as in HSE06. The band gap in HSE06 is 2.28 eV, and without phonons nothing is absorbed between the two.", "The transition across r²SCAN's least direct gap is weak: its Kane energy 2|p|²/m is 0.99 eV, as a mean over polarisations (0.00 along a, 3.0 along b and 0.01 along c). The first transition at that point whose mean Kane energy is 1 eV or more lies 2.89 eV higher. But absorption is strong just above that gap, so the transition across the least direct gap doesn't describe the edge.", "Some polarisation reaches 1 per μm at 2.78 eV, and at 3.58 eV all of them do, a spread of 0.80 eV. By axis, it is first reached at 3.58 eV along a, 2.78 eV along b and 2.78 eV along c.", "Up to 10 eV, the mean ε₂, smoothed, has peaks of 17 at 2.9 eV and 5.2 at 5.4 eV.", "The mean index rises by 0.7119 from 656 to 486 nm, for an Abbe number of 2.4, which doesn't count, since the crystal absorbs at or near those wavelengths.", "Sunlight (AM1.5G) offers 9.3 mA/cm² above the band gap of 2.28 eV, of which a film 500 nm thick on a mirror, with no reflection at its front, absorbs 3.3. With only the radiative loss of a perfect absorber with that gap, a film's efficiency would be 5.9%. That counts only direct absorption. With so indirect a gap a real film also absorbs with a phonon's help, as silicon does, and could be far more efficient. That is as uncertain as the absorption near the edge.", "The shift exceeds the gap that it corrects, so the strength of the absorption near the edge is uncertain. Where that absorption is strong, the index is uncertain too, even at long wavelengths. In a magnet one shift for all transitions is crude, and those within an ion's own shell, which colour many such crystals, are missing.", "The remaining notes are on the crystal's structure and ground state.", "Without a U, the gap in r²SCAN of a compound with moments on an open d shell can be several times too narrow."]}, "run_times": {"this_property": ["HSE06 single point with band energies (20 atoms, 20 k-points, bands at 6 k-points, spin-polarised): 7.1 min on 16 vCPUs (AMD EPYC).", "r²SCAN single point with independent-particle optics, 2 runs (20 atoms, 135 k-points, spin-polarised): 50 s (1 k-point for the optics, 57 empty bands) and 56 min (97 empty bands) on 16 vCPUs.", "Together these used 17 vCPU-hours."]}}